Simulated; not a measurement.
{"formula": "Ca2SnO4", "space_group": "Imma", "property": "point defect", "of": {"defect": "La on Ca's site", "site": ["Ca", "4e", 0, 0.25, 0.6114]}, "method": {"name": "HSE06 supercell at one k-point, with the atoms held where r²SCAN left them after a search in PBEsol, and corrected for its size", "program": "VASP 6.6.1, with our DFT code for the band gap and the permittivities, and pydefect 0.10.1 for the correction"}, "notes": ["Charges from +1 to −1 were calculated, in a supercell of 70 atoms whose images lie 9.5 Å apart. There, at one mean-value k-point, away from Γ, VASP relaxed twelve defect structures with PBEsol, and then, with r²SCAN, the best at each charge that the defect held. A relaxation stops, often at its first step in the second functional, once it is predicted to gain under 4 meV more in the first or 8 meV in the second, and that gain is counted. One that runs out of steps may have up to 50 meV left. The size correction (after Kumagai and Oba) uses a static permittivity of 8.2 to 10.6 by axis. Of two sites it is on the one that is lowest at a charge of +1, by 0.56 eV in PBEsol. Its other charges were started only there, and on another site its levels may differ.", "Only the nearest neighbours are listed, so longer bonds may be left out.", "The remaining notes are on the crystal's structure and ground state.", "The gap in r²SCAN is typically 20 to 30% too narrow, by our tests."], "caution": "Some of these results are doubtful; see the notes after them.", "structure": {"cell": {"a": 6.474, "b": 6.645, "c": 9.523}, "sites": [["Ca", "4a", 0, 0, 0], ["Ca", "4e", 0, 0.25, 0.6114], ["Sn", "4c", 0.25, 0.25, 0.25], ["O", "8h", 0, 0.0373, 0.2486], ["O", "8i", 0.24, 0.25, 0.0364]], "relaxed_in": "r²SCAN", "starting_structure": "a guess, made by putting other elements into another crystal's structure, and relaxing or resizing it with learned potentials"}, "values": {"host_band_gap_eV": 3.74, "stable_charges": [1, 0], "transition_levels": [{"charges": "+1/0", "above_valence_band_eV": 3.68, "below_conduction_band_eV": 0.06, "kind": "shallow donor"}]}, "ground_state": {"method": "r²SCAN", "program": "our DFT code", "energy_above_hull_meV_per_atom": 77, "magnetic_order": "none"}, "notes_on_the_results": {"notes": ["VASP then ran HSE06 on three of the defect's structures and on the perfect cell, with the atoms held. Those are the states that were stable in r²SCAN or might become so, with any other spin that lay lowest in PBEsol but that neither of the two could hold, and the hybrid hasn't tested any other charge. The valence-band top is the perfect cell's highest level, moved by r²SCAN's step from its k-point to the true top, and the gap of 3.7 eV is HSE06's by our DFT code. These values leave out spin–orbit coupling, which hardly changes the ground state's gap.", "As the Fermi level rises through the gap, the defect's charge goes from +1 to 0. (+1/0) is shallow: no deeper state of its electron was found, and a hydrogen-like model with a calculated band mass of 0.38 free-electron masses binds it by roughly 0.059 eV. No negative state was found to be stable in the gap (though the crossing (+1/−1) lies only 0.11 eV inside the conduction band).", "Counting from the valence-band top, the study from r²SCAN's energies, in the same gap, has (+1/0) shallow, about 0.059 eV from the conduction-band bottom by a hydrogen-like model.", "At a charge of +1, it has 4 O at 2.20 to 2.36 Å, where Ca had 4 O at 2.19 to 2.33 Å.", "In HSE06 some of the charge is in a band at a charge of 0, so that state is left out.", "Where La has a partly filled d or f shell, its levels are less sure, since its structures and spins come from semilocal functionals, and a hybrid too can misplace such a shell. At a charge of −1 the extra electrons spread widely from each of the search's usual starting structures that settled in PBEsol, whose conduction band lies too low. So four distorted starting structures were relaxed again at a k-point where that band lies 0.80 eV higher. The lowest structure that kept those electrons localised was relaxed in r²SCAN at the usual k-point, and kept them there too.", "These further numbers aren't settled. A state at a charge of 0 isn't counted, since some of the charge is in a band. If it is counted, then by HSE06's own states, at +1, 0 and −1, (+1/0) lies 0.26 eV inside the conduction band. The energy of so spread an electron depends on the cell. At its one k-point, the perfect crystal's lowest empty level lies 0.57 eV above the conduction-band bottom, and the electron gains up to 0.13 eV by exchange with itself.", "A shallow level's depth isn't the hybrid's own, since the model takes its mass and permittivity from the study in r²SCAN. HSE06 often makes so wide a gap too narrow, by a few tenths of an eV or, in the widest, by over 2 eV, so levels may lie further from one edge or both than is given, and one just inside the true gap may be missed.", "The remaining notes are on the crystal's structure and ground state.", "The crystal lies 77 meV per atom above another structure of this formula, a measured one (COD 1529022) in space group Pbam."], "on_the_method": {"known_error": "Twenty donors' levels were 0.13 eV from measured ones on average, but the eight deeper than 0.1 eV were 0.3 off and the worst 1.2."}}, "run_times": {"this_property": ["Our DFT code, r²SCAN single point (14 atoms, 48 k-points): 10 s on 4 vCPUs (AMD EPYC).", "Our DFT code, HSE06 single point with band energies (14 atoms, 48 k-points, bands at 2 k-points): 51 s on 16 vCPUs (AMD EPYC).", "Our DFT code, r²SCAN single point with band energies (14 atoms, 5×5×5 k-mesh, bands at 4 k-points): 15 s on 4 vCPUs (AMD EPYC).", "Our DFT code, r²SCAN DFPT Γ-point phonons, permittivity and Born charges with their ground state (14 atoms, 48 k-points, further k-points of its own for the field's response): 21 s on 16 vCPUs (AMD EPYC).", "pydefect, finite-size charge corrections, 20 runs: 2 to 3 s each on 4 vCPUs (AMD EPYC), summing to 44 s.", "Its runs, timed or not, include those on the perfect crystal, and the semilocal search for the defect's structures."]}}